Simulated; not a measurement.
{"formula": "TlCaHfF7", "space_group": "Cmcm", "property": "effective masses", "method": {"name": "r²SCAN without spin–orbit coupling or phonons, as the bare bands' conductivity masses, averaged over each edge's carriers at 300 K", "program": "The DFT code and BoltzTraP2 26.3.1"}, "notes": ["A carrier's mass is the harmonic mean over directions.", "The distance to the next band is the least at one k-point, among the states within 0.1 eV of the edge.", "Spin–orbit coupling on its heavy atoms can change the masses markedly.", "Coordinates of k are in the reciprocal axes of the conventional cell.", "The remaining notes are on the crystal's structure and ground state.", "The gap of a halide in r²SCAN is typically 25 to 35% too narrow, by our tests.", "With spin–orbit coupling a gap in r²SCAN is usually too narrow, so it needn't be nearer the real one than the gap without."], "caution": "Some of these results are doubtful; see the notes after them.", "values": {"electron_mass_mₑ": 1.1, "electron_masses_by_direction_mₑ": {"along a": 0.85, "along c": 1.0, "along b": 2.2}, "electron_density_of_states_mass_mₑ": 1.8, "effective_density_of_conduction_states_at_300_K_per_cm3": 6.1e+19, "conduction_bottom_at": "zone-boundary point k = (0.5, 0.5, 0)", "distance_to_the_next_conduction_band_eV": 0.67, "hole_mass_mₑ": 6.6, "hole_masses_by_direction_mₑ": {"along b": 3.7, "along a": 11, "along c": 11}, "hole_density_of_states_mass_mₑ": 8.0, "effective_density_of_valence_states_at_300_K_per_cm3": 5.7e+20, "valence_top_at": "zone-boundary point k = (0, 1, 0)", "distance_to_the_next_valence_band_eV": 0.0}, "structure": {"cell": {"a": 6.876, "b": 11.097, "c": 8.507}, "sites": [["Tl", "4a", 0, 0, 0], ["Ca", "4c", 0, 0.3101, 0.25], ["Hf", "4c", 0, 0.6952, 0.25], ["F", "4c", 0, 0.5126, 0.25], ["F", "8f", 0, 0.2955, 0.5142], ["F", "8g", 0.1751, 0.8499, 0.25], ["F", "8g", 0.2078, 0.1435, 0.25]], "relaxed_in": "r²SCAN", "starting_structure": "a calculated one from the Materials Project"}, "ground_state": {"method": "r²SCAN", "program": "dft", "energy_above_hull_meV_per_atom": 0, "magnetic_order": "none"}, "notes_on_the_results": {"on_the_method": {"known_error": "We have no test on bands as narrow as its holes', whose masses depend strongly on the functional, and whose real carriers often hop as small polarons."}}, "run_times": {"this_property": ["r²SCAN single point with band energies, 5 runs (20 atoms, 36 k-points): from 14 s (bands at 37 k-points) to 52 s (bands at 320 k-points) on 16 vCPUs (Intel Xeon), summing to 2.8 min.", "BoltzTraP2, band interpolation and Boltzmann transport (20 atoms, 4 bands, 479 irreducible k-points): 3 s on 4 vCPUs (AMD EPYC).", "Together these used 45 vCPU-minutes."]}}